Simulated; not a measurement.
{"formula": "Cd2Zn2TeSe3", "space_group": "C2", "property": "Pockels effect", "method": {"name": "r²SCAN perturbation theory for χ⁽²⁾, the Raman tensors and the Born charges, and r²SCAN+rVV10 finite displacements for the vibrations at Γ, in a clamped cell at 0 K and at low optical frequency", "program": "The DFT code, with our own scripts for combining those by Veithen, Gonze and Ghosez's formula", "known_error": "In our tests on three crystals whose gaps in r²SCAN are under 1.5 eV, CdSe's r was 0.9 times the measured one, GaAs's 1.4 times, and CuCl's had the wrong sign."}, "notes": ["r is in Voigt's notation, with x along a, y along b and z normal to both. Symmetry gives the entries that aren't listed, and all change sign in the inverted crystal.", "Each largest value is over all polarisations of the light and directions of the field. The field's sense, which isn't given, is the one that makes r positive, and its parts' signs follow that.", "A field E changes the refractive index n by −n³rE/2.", "The electrons' and the ions' parts are given for the six largest entries only.", "The values leave out spin–orbit coupling.", "The remaining notes are on the crystal's structure and ground state.", "The gap in r²SCAN+rVV10 is typically 20 to 30% too narrow, by our tests.", "With spin–orbit coupling a gap in r²SCAN+rVV10 is usually too narrow, so it needn't be nearer the real one than the gap without."], "values": {"largest_r_pm_per_V": 4.07, "largest_n3r_pm_per_V": 73.7, "largest_n3r_over_the_permittivity_along_the_field_pm_per_V": 7.3, "of_the_largest_r": {"light_polarised": "at θ = 39° from z and φ = 67° from x", "field": "at θ = 41° from z and φ = 64° from x", "electrons_part_pm_per_V": 3.6, "ions_part_pm_per_V": 0.46, "clamped_permittivity_along_the_field": 10.1, "vibrations_that_give_most": [{"frequency_cm-1": 146, "part_pm_per_V": 0.22, "kinetic_energy": "57% on Cd, 24% on Te and 17% on Zn"}, {"frequency_cm-1": 186, "part_pm_per_V": -0.15, "kinetic_energy": "43% on Zn, 40% on Se and 12% on Te"}, {"frequency_cm-1": 61, "part_pm_per_V": 0.1, "kinetic_energy": "40% on Cd, 30% on Zn, 20% on Se and 10% on Te"}]}, "r_pm_per_V": {"r32": 2.81, "r43": 2.78, "r61": -2.57, "r12": -2.44, "r41": 2.14, "r52": 2.03, "r63": 1.99, "r22": 0.16}, "electrons_parts_pm_per_V": {"r32": 2.48, "r43": 2.5, "r61": -2.11, "r12": -2.15, "r41": 1.75, "r52": 1.78}, "ions_parts_pm_per_V": {"r32": 0.33, "r43": 0.28, "r61": -0.46, "r12": -0.29, "r41": 0.39, "r52": 0.25}, "refractive_indices_for_light_polarised": {"along a": 2.602, "along b": 2.622, "at θ = 1° from z and φ = 0° from x": 2.632}}, "structure": {"cell": {"a": 13.194, "b": 6.001, "c": 6.009, "beta": 116.52}, "sites": [["Cd", "4c", 0.1294, 0, 0.869], ["Zn", "4c", 0.1299, 0.5229, 0.3917], ["Te", "2a", 0, 0.2897, 0], ["Se", "2b", 0, 0.7364, 0.5], ["Se", "4c", 0.2499, 0.2645, 0.7224]], "relaxed_in": "r²SCAN+rVV10", "starting_structure": "a calculated one from the Open Quantum Materials Database"}, "ground_state": {"method": "r²SCAN+rVV10", "program": "dft", "energy_above_hull_meV_per_atom": 25, "magnetic_order": "none"}, "notes_on_the_results": {"notes": ["The electrons' response keeps r²SCAN's own gap, which is about 1.3 eV on its k-mesh, though a mesh can miss the band edges. The cell is clamped, as above its acoustic resonances, so the part that a piezoelectric strain adds is left out.", "The product n³r is largest for about the same light and field as r.", "The ratio of n³r to the clamped permittivity along the field is largest for about the same light and field as r."]}, "run_times": {"this_property": ["r²SCAN DFPT Raman tensors and χ⁽²⁾ with their ground state (8 atoms, 4×4×4 k-mesh, 9×9×9 k-mesh for the density and further k-points of its own for the field's response): 25 min on 16 vCPUs (AMD EPYC).", "r²SCAN+rVV10 finite-difference Γ-point phonons with their ground state (8 atoms, 120 k-points): 8 s on one H100 GPU.", "r²SCAN DFPT permittivity and Born charges with their ground state (8 atoms, 120 k-points, 8×8×8 k-mesh for the density and further k-points of its own for the field's response): 3.5 min on 16 vCPUs (Intel Xeon).", "Together these used 7.7 vCPU-hours and 8 s of an H100."]}}